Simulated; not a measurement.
{"series": "A molecule breaks one of a surface atom's bonds (the proton's relay: H₂O; the surface: amorphous SiO₂ with 4.1 OH per nm²; the site: 2; the bond: to *O (a back bond); the atom's end groups: (OH)₂; the atom's bonds to the solid: 2)", "what_changes": "the etchant", "about": "These values are gathered from the members' own records, and the series may have further members that aren't given here. A pair of members is compared in the methods that have both. The methods disagree on it if two put it in opposite orders, each by more than any stated margin, and it's otherwise too close to tell if one is within that margin. Signs are counted likewise. A percentage is null where the mean size is within the margin. Agreement between methods doesn't show that they're right.", "quantities": [{"quantity": "the barrier from the lowest earlier minimum on the surface to the saddle, in eV", "methods_and_checks": ["Plane-wave PAW DFT on slabs in the DFT code, with no zero-point terms. A learned potential proposed the structures, r²SCAN+rVV10 converged them, and any other method is a single point on those. Where 17 saddles from the same search were set against experiments, mostly for small molecules on silicon and metals, r²SCAN+rVV10's energy from the gas was off by 0.38 eV on average (70% of their mean size), and too low in 16. Against seven measured activation energies of eliminations from silanes, halodisilanes and germanes in the gas, r²SCAN+rVV10 with zero-point terms was off by 0.18 eV on average (8%), and missed our mark on the changes between like reactions (0.28 eV off, or about 100% of their mean size). On those molecules ωB97M-V (7%) and CCSD(T) (5%) met our marks. The highest step of one atom's removal didn't predict the measured activation energies of eight whole etches of Si and SiO₂, and missed our mark. Three of those, all by halogens or their atoms, had a stage for which no path to a stable product was found, and the other five were off by 0.8 eV on average (about 80%). RPBE has no dispersion term, so can put a state that dispersion binds, as it does a large adsorbed molecule, far too high. The methods' agreement is therefore also counted without it. A value “on a cluster” is a hybrid's on the slab, corrected to the named method on a cluster that is cut from it, and so isn't independent of that hybrid's."], "members": [{"member": "HF", "note": "Its own record lists a doubt.", "r²SCAN+rVV10": 0.75, "CCSD(T) on a cluster": 0.92, "HSE06-D3(BJ)": 1.0, "rev-vdW-DF2": 0.95, "RPBE": 1.48, "ωB97M-V": 0.82}, {"member": "H₂O", "note": "Its own record lists a doubt. It counts from an adsorbed form off the path, in which one gas lies 5.0 Å from the nearest of the surface's reacting atoms, and 0.93 eV of it in r²SCAN+rVV10 is only the rise from there to the path's start.", "r²SCAN+rVV10": 1.18, "CCSD(T) on a cluster": 1.37, "HSE06-D3(BJ)": 1.34, "rev-vdW-DF2": 1.25, "RPBE": 1.61, "ωB97M-V": 1.29}], "agreement": {"margin": 0.03, "all methods but CCSD(T) on a cluster and RPBE": {"on_each_member's_sign": {"agree": 2, "disagree": 0}, "on_each_pair's_order": {"agree": 1, "disagree": 0}}, "all methods": {"on_each_member's_sign": {"agree": 2, "disagree": 0}, "on_each_pair's_order": {"agree": 1, "disagree": 0}}, "HSE06-D3(BJ) against r²SCAN+rVV10": {"on_each_member's_sign": {"agree": 2, "disagree": 0}, "on_each_pair's_order": {"agree": 1, "disagree": 0}, "mean_difference": 0.205, "mean_absolute_difference_as_percent_of_the_mean_size": 21.2, "mean_absolute_difference_in_changes_between_members_as_percent_of_their_mean_size": 20.9}, "rev-vdW-DF2 against r²SCAN+rVV10": {"on_each_member's_sign": {"agree": 2, "disagree": 0}, "on_each_pair's_order": {"agree": 1, "disagree": 0}, "mean_difference": 0.135, "mean_absolute_difference_as_percent_of_the_mean_size": 14.0, "mean_absolute_difference_in_changes_between_members_as_percent_of_their_mean_size": 30.2}, "ωB97M-V against r²SCAN+rVV10": {"on_each_member's_sign": {"agree": 2, "disagree": 0}, "on_each_pair's_order": {"agree": 1, "disagree": 0}, "mean_difference": 0.09, "mean_absolute_difference_as_percent_of_the_mean_size": 9.3, "mean_absolute_difference_in_changes_between_members_as_percent_of_their_mean_size": 9.3}, "CCSD(T) on a cluster against r²SCAN+rVV10": {"on_each_member's_sign": {"agree": 2, "disagree": 0}, "on_each_pair's_order": {"agree": 1, "disagree": 0}, "mean_difference": 0.18, "mean_absolute_difference_as_percent_of_the_mean_size": 18.7, "mean_absolute_difference_in_changes_between_members_as_percent_of_their_mean_size": 4.7}, "RPBE against r²SCAN+rVV10": {"on_each_member's_sign": {"agree": 2, "disagree": 0}, "on_each_pair's_order": {"agree": 1, "disagree": 0}, "mean_difference": 0.58, "mean_absolute_difference_as_percent_of_the_mean_size": 60.1, "mean_absolute_difference_in_changes_between_members_as_percent_of_their_mean_size": 69.8}}}, {"quantity": "the largest rise on the whole way from the reactants to the products, any desorption included, in eV", "methods_and_checks": ["Plane-wave PAW DFT on slabs in the DFT code, with no zero-point terms. A learned potential proposed the structures, r²SCAN+rVV10 converged them, and any other method is a single point on those. Where 17 saddles from the same search were set against experiments, mostly for small molecules on silicon and metals, r²SCAN+rVV10's energy from the gas was off by 0.38 eV on average (70% of their mean size), and too low in 16. Against seven measured activation energies of eliminations from silanes, halodisilanes and germanes in the gas, r²SCAN+rVV10 with zero-point terms was off by 0.18 eV on average (8%), and missed our mark on the changes between like reactions (0.28 eV off, or about 100% of their mean size). On those molecules ωB97M-V (7%) and CCSD(T) (5%) met our marks. The highest step of one atom's removal didn't predict the measured activation energies of eight whole etches of Si and SiO₂, and missed our mark. Three of those, all by halogens or their atoms, had a stage for which no path to a stable product was found, and the other five were off by 0.8 eV on average (about 80%). RPBE has no dispersion term, so can put a state that dispersion binds, as it does a large adsorbed molecule, far too high. The methods' agreement is therefore also counted without it. A value “on a cluster” is a hybrid's on the slab, corrected to the named method on a cluster that is cut from it, and so isn't independent of that hybrid's."], "members": [{"member": "HF", "note": "Its own record lists a doubt. It includes the relay's own desorption. In r²SCAN+rVV10 its surface after the step lies 0.25 eV above the lowest product found, so a better way to the gas may need up to that much less.", "r²SCAN+rVV10": 0.83, "CCSD(T) on a cluster": 0.92, "HSE06-D3(BJ)": 1.0, "rev-vdW-DF2": 0.95, "RPBE": 1.48, "ωB97M-V": 0.82}, {"member": "H₂O", "note": "Its own record lists a doubt. It counts from an adsorbed form off the path, in which one gas lies 5.0 Å from the nearest of the surface's reacting atoms, and 0.93 eV of it in r²SCAN+rVV10 is only the rise from there to the path's start.", "r²SCAN+rVV10": 1.18, "CCSD(T) on a cluster": 1.37, "HSE06-D3(BJ)": 1.34, "rev-vdW-DF2": 1.25, "RPBE": 1.61, "ωB97M-V": 1.29}], "agreement": {"margin": 0.03, "all methods but CCSD(T) on a cluster and RPBE": {"on_each_member's_sign": {"agree": 2, "disagree": 0}, "on_each_pair's_order": {"agree": 1, "disagree": 0}}, "all methods": {"on_each_member's_sign": {"agree": 2, "disagree": 0}, "on_each_pair's_order": {"agree": 1, "disagree": 0}}, "HSE06-D3(BJ) against r²SCAN+rVV10": {"on_each_member's_sign": {"agree": 2, "disagree": 0}, "on_each_pair's_order": {"agree": 1, "disagree": 0}, "mean_difference": 0.165, "mean_absolute_difference_as_percent_of_the_mean_size": 16.4, "mean_absolute_difference_in_changes_between_members_as_percent_of_their_mean_size": 2.9}, "rev-vdW-DF2 against r²SCAN+rVV10": {"on_each_member's_sign": {"agree": 2, "disagree": 0}, "on_each_pair's_order": {"agree": 1, "disagree": 0}, "mean_difference": 0.095, "mean_absolute_difference_as_percent_of_the_mean_size": 9.5, "mean_absolute_difference_in_changes_between_members_as_percent_of_their_mean_size": 14.3}, "ωB97M-V against r²SCAN+rVV10": {"on_each_member's_sign": {"agree": 2, "disagree": 0}, "on_each_pair's_order": {"agree": 1, "disagree": 0}, "mean_difference": 0.05, "mean_absolute_difference_as_percent_of_the_mean_size": 6.0, "mean_absolute_difference_in_changes_between_members_as_percent_of_their_mean_size": 34.3}, "CCSD(T) on a cluster against r²SCAN+rVV10": {"on_each_member's_sign": {"agree": 2, "disagree": 0}, "on_each_pair's_order": {"agree": 1, "disagree": 0}, "mean_difference": 0.14, "mean_absolute_difference_as_percent_of_the_mean_size": 13.9, "mean_absolute_difference_in_changes_between_members_as_percent_of_their_mean_size": 28.6}, "RPBE against r²SCAN+rVV10": {"on_each_member's_sign": {"agree": 2, "disagree": 0}, "on_each_pair's_order": {"agree": 1, "disagree": 0}, "mean_difference": 0.54, "mean_absolute_difference_as_percent_of_the_mean_size": 53.7, "mean_absolute_difference_in_changes_between_members_as_percent_of_their_mean_size": 62.9}}}, {"quantity": "the saddle's energy from the gas, in eV", "methods_and_checks": ["Plane-wave PAW DFT on slabs in the DFT code, with no zero-point terms. A learned potential proposed the structures, r²SCAN+rVV10 converged them, and any other method is a single point on those. Where 17 saddles from the same search were set against experiments, mostly for small molecules on silicon and metals, r²SCAN+rVV10's energy from the gas was off by 0.38 eV on average (70% of their mean size), and too low in 16. Against seven measured activation energies of eliminations from silanes, halodisilanes and germanes in the gas, r²SCAN+rVV10 with zero-point terms was off by 0.18 eV on average (8%), and missed our mark on the changes between like reactions (0.28 eV off, or about 100% of their mean size). On those molecules ωB97M-V (7%) and CCSD(T) (5%) met our marks. The highest step of one atom's removal didn't predict the measured activation energies of eight whole etches of Si and SiO₂, and missed our mark. Three of those, all by halogens or their atoms, had a stage for which no path to a stable product was found, and the other five were off by 0.8 eV on average (about 80%). RPBE has no dispersion term, so can put a state that dispersion binds, as it does a large adsorbed molecule, far too high. The methods' agreement is therefore also counted without it. A value “on a cluster” is a hybrid's on the slab, corrected to the named method on a cluster that is cut from it, and so isn't independent of that hybrid's."], "members": [{"member": "HF", "note": "Its own record lists a doubt.", "r²SCAN+rVV10": -0.66, "CCSD(T) on a cluster": -0.31, "HSE06-D3(BJ)": -0.35, "rev-vdW-DF2": -0.42, "RPBE": 0.63, "ωB97M-V": -0.46}, {"member": "H₂O", "note": "Its own record lists a doubt.", "r²SCAN+rVV10": -0.23, "CCSD(T) on a cluster": 0.09, "HSE06-D3(BJ)": -0.02, "rev-vdW-DF2": -0.08, "RPBE": 0.92, "ωB97M-V": -0.01}], "agreement": {"margin": 0.03, "all methods but CCSD(T) on a cluster and RPBE": {"on_each_member's_sign": {"agree": 1, "disagree": 0, "too_close_to_tell": 1}, "on_each_pair's_order": {"agree": 1, "disagree": 0}}, "all methods": {"on_each_member's_sign": {"agree": 0, "disagree": 2}, "on_each_pair's_order": {"agree": 1, "disagree": 0}}, "HSE06-D3(BJ) against r²SCAN+rVV10": {"on_each_member's_sign": {"agree": 1, "disagree": 0, "too_close_to_tell": 1}, "on_each_pair's_order": {"agree": 1, "disagree": 0}, "mean_difference": 0.26, "mean_absolute_difference_as_percent_of_the_mean_size": 58.4, "mean_absolute_difference_in_changes_between_members_as_percent_of_their_mean_size": 23.3}, "rev-vdW-DF2 against r²SCAN+rVV10": {"on_each_member's_sign": {"agree": 2, "disagree": 0}, "on_each_pair's_order": {"agree": 1, "disagree": 0}, "mean_difference": 0.195, "mean_absolute_difference_as_percent_of_the_mean_size": 43.8, "mean_absolute_difference_in_changes_between_members_as_percent_of_their_mean_size": 20.9}, "ωB97M-V against r²SCAN+rVV10": {"on_each_member's_sign": {"agree": 1, "disagree": 0, "too_close_to_tell": 1}, "on_each_pair's_order": {"agree": 1, "disagree": 0}, "mean_difference": 0.21, "mean_absolute_difference_as_percent_of_the_mean_size": 47.2, "mean_absolute_difference_in_changes_between_members_as_percent_of_their_mean_size": 4.7}, "CCSD(T) on a cluster against r²SCAN+rVV10": {"on_each_member's_sign": {"agree": 1, "disagree": 1}, "on_each_pair's_order": {"agree": 1, "disagree": 0}, "mean_difference": 0.335, "mean_absolute_difference_as_percent_of_the_mean_size": 75.3, "mean_absolute_difference_in_changes_between_members_as_percent_of_their_mean_size": 7.0}, "RPBE against r²SCAN+rVV10": {"on_each_member's_sign": {"agree": 0, "disagree": 2}, "on_each_pair's_order": {"agree": 1, "disagree": 0}, "mean_difference": 1.22, "mean_absolute_difference_as_percent_of_the_mean_size": 274.2, "mean_absolute_difference_in_changes_between_members_as_percent_of_their_mean_size": 32.6}}}, {"quantity": "the adsorption energy, in eV", "methods_and_checks": ["Plane-wave PAW DFT on slabs in the DFT code, with no zero-point terms. A learned potential proposed the structures, r²SCAN+rVV10 converged them, and any other method is a single point on those. Where 17 saddles from the same search were set against experiments, mostly for small molecules on silicon and metals, r²SCAN+rVV10's energy from the gas was off by 0.38 eV on average (70% of their mean size), and too low in 16. Against seven measured activation energies of eliminations from silanes, halodisilanes and germanes in the gas, r²SCAN+rVV10 with zero-point terms was off by 0.18 eV on average (8%), and missed our mark on the changes between like reactions (0.28 eV off, or about 100% of their mean size). On those molecules ωB97M-V (7%) and CCSD(T) (5%) met our marks. The highest step of one atom's removal didn't predict the measured activation energies of eight whole etches of Si and SiO₂, and missed our mark. Three of those, all by halogens or their atoms, had a stage for which no path to a stable product was found, and the other five were off by 0.8 eV on average (about 80%). RPBE has no dispersion term, so can put a state that dispersion binds, as it does a large adsorbed molecule, far too high. The methods' agreement is therefore also counted without it. A value “on a cluster” is a hybrid's on the slab, corrected to the named method on a cluster that is cut from it, and so isn't independent of that hybrid's."], "members": [{"member": "HF", "note": "Its own record lists a doubt.", "r²SCAN+rVV10": -1.41, "CCSD(T) on a cluster": -1.23, "HSE06-D3(BJ)": -1.35, "rev-vdW-DF2": -1.37, "RPBE": -0.85, "ωB97M-V": -1.28}, {"member": "H₂O", "note": "Its own record lists a doubt.", "r²SCAN+rVV10": -1.41, "CCSD(T) on a cluster": -1.28, "HSE06-D3(BJ)": -1.36, "rev-vdW-DF2": -1.33, "RPBE": -0.69, "ωB97M-V": -1.29}], "agreement": {"margin": 0.03, "all methods but CCSD(T) on a cluster and RPBE": {"on_each_member's_sign": {"agree": 2, "disagree": 0}, "on_each_pair's_order": {"agree": 0, "disagree": 0, "too_close_to_tell": 1}}, "all methods": {"on_each_member's_sign": {"agree": 2, "disagree": 0}, "on_each_pair's_order": {"agree": 0, "disagree": 1}}, "HSE06-D3(BJ) against r²SCAN+rVV10": {"on_each_member's_sign": {"agree": 2, "disagree": 0}, "on_each_pair's_order": {"agree": 0, "disagree": 0, "too_close_to_tell": 1}, "mean_difference": 0.055, "mean_absolute_difference_as_percent_of_the_mean_size": 3.9, "mean_absolute_difference_in_changes_between_members_as_percent_of_their_mean_size": null}, "rev-vdW-DF2 against r²SCAN+rVV10": {"on_each_member's_sign": {"agree": 2, "disagree": 0}, "on_each_pair's_order": {"agree": 0, "disagree": 0, "too_close_to_tell": 1}, "mean_difference": 0.06, "mean_absolute_difference_as_percent_of_the_mean_size": 4.3, "mean_absolute_difference_in_changes_between_members_as_percent_of_their_mean_size": null}, "ωB97M-V against r²SCAN+rVV10": {"on_each_member's_sign": {"agree": 2, "disagree": 0}, "on_each_pair's_order": {"agree": 0, "disagree": 0, "too_close_to_tell": 1}, "mean_difference": 0.125, "mean_absolute_difference_as_percent_of_the_mean_size": 8.9, "mean_absolute_difference_in_changes_between_members_as_percent_of_their_mean_size": null}, "CCSD(T) on a cluster against r²SCAN+rVV10": {"on_each_member's_sign": {"agree": 2, "disagree": 0}, "on_each_pair's_order": {"agree": 0, "disagree": 0, "too_close_to_tell": 1}, "mean_difference": 0.155, "mean_absolute_difference_as_percent_of_the_mean_size": 11.0, "mean_absolute_difference_in_changes_between_members_as_percent_of_their_mean_size": null}, "RPBE against r²SCAN+rVV10": {"on_each_member's_sign": {"agree": 2, "disagree": 0}, "on_each_pair's_order": {"agree": 0, "disagree": 0, "too_close_to_tell": 1}, "mean_difference": 0.64, "mean_absolute_difference_as_percent_of_the_mean_size": 45.4, "mean_absolute_difference_in_changes_between_members_as_percent_of_their_mean_size": null}}}, {"quantity": "the reaction energy, in eV", "methods_and_checks": ["Plane-wave PAW DFT on slabs in the DFT code, with no zero-point terms. A learned potential proposed the structures, r²SCAN+rVV10 converged them, and any other method is a single point on those. Where 17 saddles from the same search were set against experiments, mostly for small molecules on silicon and metals, r²SCAN+rVV10's energy from the gas was off by 0.38 eV on average (70% of their mean size), and too low in 16. Against seven measured activation energies of eliminations from silanes, halodisilanes and germanes in the gas, r²SCAN+rVV10 with zero-point terms was off by 0.18 eV on average (8%), and missed our mark on the changes between like reactions (0.28 eV off, or about 100% of their mean size). On those molecules ωB97M-V (7%) and CCSD(T) (5%) met our marks. The highest step of one atom's removal didn't predict the measured activation energies of eight whole etches of Si and SiO₂, and missed our mark. Three of those, all by halogens or their atoms, had a stage for which no path to a stable product was found, and the other five were off by 0.8 eV on average (about 80%). RPBE has no dispersion term, so can put a state that dispersion binds, as it does a large adsorbed molecule, far too high. The methods' agreement is therefore also counted without it. A value “on a cluster” is a hybrid's on the slab, corrected to the named method on a cluster that is cut from it, and so isn't independent of that hybrid's."], "members": [{"member": "HF", "note": "Its own record lists a doubt. It's to the lowest product found, which is at another bond or site than the path. The path's own is -0.58 eV in r²SCAN+rVV10.", "r²SCAN+rVV10": -0.83, "CCSD(T) on a cluster": -0.75, "HSE06-D3(BJ)": -0.73, "rev-vdW-DF2": -0.81, "RPBE": -0.79, "ωB97M-V": -0.76}, {"member": "H₂O", "note": "Its own record lists a doubt. It's to the lowest product found, which is at another bond or site than the path. The path's own is -0.20 eV in r²SCAN+rVV10.", "r²SCAN+rVV10": -0.47, "CCSD(T) on a cluster": -0.42, "HSE06-D3(BJ)": -0.42, "rev-vdW-DF2": -0.49, "RPBE": -0.41, "ωB97M-V": -0.44}], "agreement": {"margin": 0.03, "all methods but CCSD(T) on a cluster and RPBE": {"on_each_member's_sign": {"agree": 2, "disagree": 0}, "on_each_pair's_order": {"agree": 1, "disagree": 0}}, "all methods": {"on_each_member's_sign": {"agree": 2, "disagree": 0}, "on_each_pair's_order": {"agree": 1, "disagree": 0}}, "HSE06-D3(BJ) against r²SCAN+rVV10": {"on_each_member's_sign": {"agree": 2, "disagree": 0}, "on_each_pair's_order": {"agree": 1, "disagree": 0}, "mean_difference": 0.075, "mean_absolute_difference_as_percent_of_the_mean_size": 11.5, "mean_absolute_difference_in_changes_between_members_as_percent_of_their_mean_size": 13.9}, "rev-vdW-DF2 against r²SCAN+rVV10": {"on_each_member's_sign": {"agree": 2, "disagree": 0}, "on_each_pair's_order": {"agree": 1, "disagree": 0}, "mean_difference": 0.0, "mean_absolute_difference_as_percent_of_the_mean_size": 3.1, "mean_absolute_difference_in_changes_between_members_as_percent_of_their_mean_size": 11.1}, "ωB97M-V against r²SCAN+rVV10": {"on_each_member's_sign": {"agree": 2, "disagree": 0}, "on_each_pair's_order": {"agree": 1, "disagree": 0}, "mean_difference": 0.05, "mean_absolute_difference_as_percent_of_the_mean_size": 7.7, "mean_absolute_difference_in_changes_between_members_as_percent_of_their_mean_size": 11.1}, "CCSD(T) on a cluster against r²SCAN+rVV10": {"on_each_member's_sign": {"agree": 2, "disagree": 0}, "on_each_pair's_order": {"agree": 1, "disagree": 0}, "mean_difference": 0.065, "mean_absolute_difference_as_percent_of_the_mean_size": 10.0, "mean_absolute_difference_in_changes_between_members_as_percent_of_their_mean_size": 8.3}, "RPBE against r²SCAN+rVV10": {"on_each_member's_sign": {"agree": 2, "disagree": 0}, "on_each_pair's_order": {"agree": 1, "disagree": 0}, "mean_difference": 0.05, "mean_absolute_difference_as_percent_of_the_mean_size": 7.7, "mean_absolute_difference_in_changes_between_members_as_percent_of_their_mean_size": 5.6}}}]}